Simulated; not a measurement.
{"property": "formation energy and charge levels of a defect in a 2D semiconductor or insulator", "host": "monolayer MoS₂ (2H)", "formula": "MoS2", "defect": "Zn on a site of S", "symbol": "Zn_S", "series": ["Atoms on a site of S, in monolayer MoS₂, with what is put in changing", "Monolayers with Zn on the site of an anion, with the host changing"], "method": "Plane-wave PAW DFT in our DFT code, on a free-standing monolayer that repeats only in its plane, with no symmetry and no vibrations. r²SCAN+rVV10 made 72 rough relaxations in a cell of 48 sites at one k-point, from different sites, remade bonds, random moves and net spins, and from the lowest neutral shapes among 120 relaxations in the learned potential PET-MAD and in another. r²SCAN+rVV10 relaxed the lowest few at each charge in the main cell of 108 sites at Γ, and HSE06, which has no dispersion here, relaxed the lowest few of those, and each charge's shape at the next. r²SCAN+rVV10 also tried HSE06's lowest. rev-vdW-DF2 relaxed only r²SCAN+rVV10's lowest, or failing that HSE06's. Each of these three functionals has its own lattice, which is held. Forces were brought under 0.025 eV/Å. The charges from −2 to +2 were tried. The screened hybrid is a single point on HSE06's structure. It is r²SCAN with a share of exact exchange that follows the sheet's calculated screening, from 6% at short range to 100% at long range. Spin–orbit coupling is only in the values that name it, which are single points with any moment along the normal. Each listed charge's lowest state in the main cell was tested by our DFT code's search for lower electronic states. A charged cell is corrected to a lone defect by our own form of the dielectric-slab correction (after Komsa and others, Phys. Rev. X 4, 031044), with r²SCAN+rVV10's static polarisabilities and the far atoms' potentials.", "lab_check_and_known_error": "This kind missed its lab check for levels, sites and ionisation energies, and passed it for the type of doping. The levels were measured by tunnelling in Mo and W dichalcogenides on substrates, while these sheets are free, and are themselves uncertain by 0.1 to 0.35 eV. With spin–orbit shifts added, HSE06's one-electron levels missed 21 measured depths by 0.30 eV on average (14% of the gap, against a mark of 10%), mostly by being shallower, and ordered 87% of clearly different pairs rightly. Its charge transition levels missed 12 by 0.29 eV (15%), the screened hybrid's by 0.27 (14%), and both ordered only 55% rightly. HSE06 had the measured type of doping in 24 of 26 cases, and the site, shape or spin in 10 of 14, some of them measured on thicker crystals, and two hosts' ionisation energies missed by 3% on average. Before doubtful measurements were set aside those were 25 of 29, 10 of 15 and, for three hosts, 6%. No formation energy was checked against a measurement. In r²SCAN+rVV10, and mostly in Mo and W dichalcogenides, a cell about twice as large moved formation energies and levels by 0.02 eV on average (under 1% of the mean energy or gap), though a shallow carrier's can move by 0.2. In that functional VASP repeated 49 formation energies to 0.02 eV on average (0.7% of their mean size), and 99 levels to under 0.01 eV (0.3% of the gap). In 59 cases from across this kind, a search with three times the starts found an HSE06 state that was over 0.1 eV lower (4% of a typical gap) at 10 of 195 charges, by up to 0.85 eV, though at none in a Mo or W dichalcogenide.", "definitions": "A defect counts as named while its guests stay near their sites and no other atom leaves its own by most of a bond. Other defects of the same atoms, such as swaps, weren't searched in full. Charge transition levels are thermodynamic, between the lowest shapes and spins found at each charge, and include the weakly screened energy of charging a sheet in vacuum. Of the band gaps, only the screened hybrid's and G₀W₀'s have that energy too, so a level just beyond another method's edge (a negative depth) can be inside a free sheet's gap. The screened hybrid's depths can be a few tenths of an eV too large, as its gap is mostly wider than G₀W₀'s and lacks spin–orbit coupling. A substrate or a dielectric would narrow the gap, and make donors and acceptors shallower. A carrier spreads over the cell if its mean weight on the outer half of the atoms is over 60% of that on all. A charge that is only such a carrier isn't counted, and a method that doesn't hold a charge has no value for its levels. A defect that is positive at mid-gap acts as a donor, and one that is negative as an acceptor, while a neutral one may still be a deep trap. There two charges are given where a level lies within 0.1 eV, and a neutral defect's spread carrier counts as given up. The screening length is 2π times the in-plane polarisability. One-electron levels are Kohn–Sham eigenvalues above that method's valence band, aligned by the far atoms with no charge correction. They're among the ten bands on either side of the last filled one, less those that spread over the cell. Without spin or spin–orbit coupling each holds two electrons. HSE06's solid reservoirs have r²SCAN+rVV10's cells, which are scaled to its own minimum unless they hold layers, chains or molecules. In a limit that is rich in one of the host's elements, the monolayer sets the other's, and no further compound is considered. A method in which the monolayer is unstable against its elements has no such limits. Heights count from the bent sheet, and nearest atoms are in Å from the defect's middle, with z along the normal. Moments are Hirshfeld's. A small v is a vacancy.", "notes": ["In HSE06 the level to the charge +2 lies well inside the valence band, and isn't listed.", "In HSE06 the level to the charge -2 lies well inside the conduction band, and isn't listed."], "host_values": {"lattice_constants_Å": {"HSE06": [3.15], "r²SCAN+rVV10": [3.172], "rev-vdW-DF2": [3.17]}, "bonds_in_HSE06_Å": {"Mo–S": [2.39]}, "band_gap_eV": {"HSE06": 2.22, "screened hybrid": 2.75, "r²SCAN+rVV10": 1.77, "rev-vdW-DF2": 1.73, "r²SCAN+rVV10 with spin–orbit coupling": 1.73, "G₀W₀ from r²SCAN, on HSE06's structure": 2.49}, "valence_band_from_the_vacuum_eV": {"HSE06": -6.38, "screened hybrid": -6.66, "r²SCAN+rVV10": -6.16, "rev-vdW-DF2": -6.16, "r²SCAN+rVV10 with spin–orbit coupling": -6.12}, "static_screening_length_in_r²SCAN+rVV10_Å": 42.2, "formation_energy_eV_per_formula_unit": {"HSE06": -2.92, "r²SCAN+rVV10": -2.78, "rev-vdW-DF2": -2.68}}, "formation_energy_when_neutral_eV": {"from hcp Zn and α-S": {"HSE06": 3.3, "r²SCAN+rVV10": 3.57, "rev-vdW-DF2": 3.43}, "on the two limits": "They are lower bounds, since a guest's own compounds with the host's elements may form first, which can raise them by several eV.", "Mo-rich, with Zn from hcp Zn": {"HSE06": 1.84, "r²SCAN+rVV10": 2.18, "rev-vdW-DF2": 2.09}, "S-rich, with Zn from hcp Zn": {"HSE06": 3.3, "r²SCAN+rVV10": 3.57, "rev-vdW-DF2": 3.43}}, "charge_with_the_Fermi_level_at_mid_gap": {"HSE06": "0", "screened hybrid": "0", "r²SCAN+rVV10": "0", "rev-vdW-DF2": "0"}, "charges_stable_within_the_gap": {"HSE06": [1, 0, -1], "screened hybrid": [1, 0, -1]}, "charge_transition_levels": [{"transition": "(+1/0)", "from_the_vacuum_eV": {"HSE06": -5.97, "screened hybrid": -5.95, "r²SCAN+rVV10": -5.95, "rev-vdW-DF2": -5.88, "r²SCAN+rVV10 with spin–orbit coupling": -5.94}, "above_the_valence_band_eV": {"HSE06": 0.4, "screened hybrid": 0.71, "r²SCAN+rVV10": 0.21, "rev-vdW-DF2": 0.28, "r²SCAN+rVV10 with spin–orbit coupling": 0.18}, "below_the_conduction_band_eV": {"HSE06": 1.82, "screened hybrid": 2.04, "r²SCAN+rVV10": 1.56, "rev-vdW-DF2": 1.45, "r²SCAN+rVV10 with spin–orbit coupling": 1.55}}, {"transition": "(0/-1)", "from_the_vacuum_eV": {"HSE06": -4.58, "screened hybrid": -4.6, "r²SCAN+rVV10": -4.66, "rev-vdW-DF2": -4.76, "r²SCAN+rVV10 with spin–orbit coupling": -4.66}, "above_the_valence_band_eV": {"HSE06": 1.8, "screened hybrid": 2.06, "r²SCAN+rVV10": 1.5, "rev-vdW-DF2": 1.4, "r²SCAN+rVV10 with spin–orbit coupling": 1.46}, "below_the_conduction_band_eV": {"HSE06": 0.42, "screened hybrid": 0.69, "r²SCAN+rVV10": 0.27, "rev-vdW-DF2": 0.33, "r²SCAN+rVV10 with spin–orbit coupling": 0.27}}], "agreement_of_the_methods": "HSE06, r²SCAN+rVV10 and rev-vdW-DF2 agree on the sign of the formation energy from the elements, and span 0.27 eV, or 8% of the largest. HSE06, screened hybrid, r²SCAN+rVV10 and rev-vdW-DF2 agree on its charge at mid-gap. From the vacuum, the 4 functionals' (+1/0) levels span 0.09 eV, or 4% of HSE06's gap. From the vacuum, the 4 functionals' (0/-1) levels span 0.18 eV, or 8% of HSE06's gap.", "states": [{"charge": 1, "method": "HSE06", "net_spin_μB": 1, "structure": "One Zn lies 0.39 Å outwards and 0.27 Å sideways from a site of S, with 3 Mo at 2.66 (×2) and 2.83 Å.", "largest_moments_μB": ["Mo 0.45", "Mo 0.40", "Zn 0.06", "Mo -0.05"], "Bader_charges_e": ["Zn +0.49"], "one_electron_levels_in_the_gap_eV": {"HSE06": ["0.23: up, filled, 62% on Mo, 31% on S, 8% on Zn", "1.18: up, empty, 62% on Mo, 27% on S, 11% on Zn", "1.70: up, empty, 48% on Zn, 31% on Mo, 21% on S", "1.32: down, empty, 62% on Mo, 28% on S, 10% on Zn", "1.41: down, empty, 62% on Mo, 28% on S, 10% on Zn", "1.83: down, empty, 46% on Zn, 33% on Mo, 21% on S"], "r²SCAN+rVV10 with spin–orbit coupling": ["0.21: filled", "0.70: empty", "0.82: empty", "0.86: empty", "1.25: empty", "1.37: empty"]}, "charge_correction_eV": 0.83, "nearest_atoms": ["Zn 0.00 0.00 1.90", "Mo 1.79 1.01 -0.04", "Mo 0.29 -1.72 -0.09", "Mo -1.34 1.09 -0.10", "S -2.85 0.14 1.52", "S -1.29 -2.56 1.52", "S 1.77 2.81 1.53", "S 3.34 0.10 1.53", "S 0.24 0.12 -1.59", "S -1.32 2.85 1.51", "S 1.82 -2.59 1.52"]}, {"charge": 0, "method": "HSE06", "net_spin_μB": 2, "structure": "One Zn lies 0.29 Å outwards from a site of S, with 3 Mo at 2.65 Å.", "largest_moments_μB": ["Mo 0.55", "Mo 0.55", "Mo 0.55", "Zn 0.14"], "Bader_charges_e": ["Zn +0.44"], "one_electron_levels_in_the_gap_eV": {"HSE06": ["0.37 (×2): up, filled, 61% on Mo, 30% on S, 9% on Zn", "1.99: up, empty, 49% on Zn, 30% on Mo, 22% on S", "1.77 (×2): down, empty, 61% on Mo, 27% on S, 12% on Zn"], "r²SCAN+rVV10 with spin–orbit coupling": ["0.40 (×2): filled", "1.20 (×2): empty", "1.55: empty"]}, "nearest_atoms": ["Zn 0.00 0.00 1.80", "Mo -1.61 0.93 -0.08", "Mo 0.00 -1.86 -0.08", "Mo 1.60 0.93 -0.08", "S 0.00 0.00 -1.57", "S 1.56 -2.70 1.52", "S 3.12 0.00 1.52", "S -3.12 0.00 1.52", "S -1.56 2.70 1.52", "S 1.56 2.70 1.52", "S -1.56 -2.70 1.52"], "next_states_found": [{"higher_by_eV": {"HSE06": 0.17}, "net_spin_μB": 0, "structure": "One Zn lies 0.31 Å outwards from a site of S, with 3 Mo at 2.63 (×2) and 2.70 Å. Its moments are opposed (a broken-symmetry state), so this isn't a true gap between multiplets."}, {"higher_by_eV": {"HSE06": 0.3}, "net_spin_μB": 0, "structure": "One Zn lies 0.29 Å outwards and 0.20 Å sideways from a site of S, with 3 Mo at 2.56 and 2.68 (×2) Å."}]}, {"charge": -1, "method": "HSE06", "net_spin_μB": 1, "structure": "One Zn lies 0.20 Å outwards and 0.08 Å sideways from a site of S, with 3 Mo at 2.57, 2.60 and 2.62 Å.", "largest_moments_μB": ["Mo 0.52", "Mo 0.42", "Mo -0.10", "Mo -0.08", "Zn 0.07"], "Bader_charges_e": ["Zn +0.38"], "one_electron_levels_in_the_gap_eV": {"HSE06": ["0.00: up, filled, 60% on Mo, 40% on S", "0.72: up, filled, 62% on Mo, 28% on S, 10% on Zn", "0.90: up, filled, 61% on Mo, 27% on S, 12% on Zn", "0.04: down, filled, 62% on Mo, 37% on S", "1.08: down, filled, 61% on Mo, 27% on S, 12% on Zn", "2.02: down, empty, 63% on Mo, 26% on S, 11% on Zn"], "r²SCAN+rVV10 with spin–orbit coupling": ["0.04: filled", "0.07: filled", "0.76: filled", "0.88: filled", "1.00: filled", "1.46: empty"]}, "charge_correction_eV": 0.7, "nearest_atoms": ["Zn 0.00 0.00 1.71", "Mo -0.10 -1.91 -0.08", "Mo -1.70 0.83 -0.08", "Mo 1.60 0.89 -0.09", "S 1.53 2.65 1.52", "S -1.61 2.62 1.52", "S 1.49 -2.73 1.52", "S 3.09 -0.04 1.52", "S -0.05 -0.05 -1.56", "S -1.65 -2.75 1.52", "S -3.20 -0.08 1.53"], "next_states_found": [{"higher_by_eV": {"HSE06": 0.22}, "net_spin_μB": 3, "structure": "One Zn lies 0.63 Å outwards from a site of S, with 3 Mo at 2.89 Å."}]}], "lowest_neutral_shapes_of_the_search": [{"method": "r²SCAN+rVV10, roughly, in the small cell", "above_the_lowest_eV": 0.0, "net_spin_μB": 2, "structure": "One Zn lies 0.24 Å outwards from a site of S, with 3 Mo at 2.63 Å."}, {"method": "r²SCAN+rVV10, roughly, in the small cell", "above_the_lowest_eV": 0.23, "net_spin_μB": 0, "structure": "One Zn lies 0.23 Å outwards and 0.27 Å sideways from a site of S, with 3 Mo at 2.57, 2.59 and 2.70 Å."}], "run_times": ["r²SCAN+rVV10 single point in our DFT code (48 atoms): 16 s on 4 vCPUs (AMD EPYC).", "r²SCAN+rVV10 rough relaxations of the search, up to eight in turn, in our DFT code, 20 runs (48 atoms): 30 to 843 s each on 4 vCPUs (AMD EPYC 9755).", "relaxations with a learned potential, and not DFT (48 atoms): 3 s on one shared H100.", "relaxations with the learned potential PET-MAD, and not DFT (48 atoms): 73 s on 16 vCPUs (AMD EPYC).", "r²SCAN+rVV10 single point in our DFT code, 7 runs (108 atoms): 25 to 143 s each on 16 vCPUs (AMD EPYC, AMD EPYC 9755, Intel Xeon 6975P-C, Intel Xeon Platinum 8375C, Intel Xeon Platinum 8488C).", "r²SCAN+rVV10 relaxation in our DFT code, 12 runs (108 atoms): 59 to 186 s each on 16 vCPUs (AMD EPYC 9755, Intel Xeon 6975P-C, Intel Xeon Platinum 8375C).", "HSE06 single point in our DFT code (108 atoms): 13 s on one H200.", "HSE06 relaxation in our DFT code, 14 runs (108 atoms): 11 to 29 s each on one H100.", "HSE06 search for a lower electronic state in our DFT code, 6 runs (108 atoms): 34 to 50 s each on one H100.", "r²SCAN+rVV10 search for a lower electronic state in our DFT code, 7 runs (108 atoms): 283 to 877 s each on 16 vCPUs (AMD EPYC 9755, Intel Xeon 6975P-C).", "screened hybrid single point in our DFT code (108 atoms): 22 s on one H200.", "screened hybrid single point with a search for a lower electronic state in our DFT code, 5 runs (108 atoms): 39 to 83 s each on one H100.", "rev-vdW-DF2 single point in our DFT code (108 atoms): 21 s on 16 vCPUs (AMD EPYC).", "rev-vdW-DF2 relaxation with a search for a lower electronic state in our DFT code, 5 runs (108 atoms): 76 to 286 s each on 16 vCPUs (AMD EPYC 9755, Intel Xeon 6975P-C).", "r²SCAN+rVV10 spin–orbit single point in our DFT code (108 atoms): 10 s on one H200.", "r²SCAN+rVV10 spin–orbit single point with a search for a lower electronic state in our DFT code, 5 runs (108 atoms): 15 to 37 s each on one H100."]}